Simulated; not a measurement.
{"formula": "PdCrSe4", "space_group": "C2/m", "property": "altermagnetism and spin splitting", "method": {"name": "r²SCAN+rVV10", "program": "dft", "known_error": "Its classing of a given order agreed with a second analysis for all 137 antiferromagnets in our tests, so it is as sure as the calculated order and structure."}, "notes": ["The remaining notes are on the crystal's structure and ground state.", "Without a U, r²SCAN+rVV10 can turn an insulating sulfide or selenide with moments into a metal, as r²SCAN did GaV₄S₈ in our tests, though most such metals had no gap in HSE06 either.", "r²SCAN+rVV10 can give a metal moments that are too large, or that the real one lacks, and can choose the wrong order."], "values": {"is_altermagnet": false, "largest_spin_moment_within_a_sphere_μB": 2.72}, "structure": {"cell": {"a": 12.227, "b": 3.658, "c": 6.319, "beta": 120.37}, "sites": [["Pd", "2a", 0, 0, 0], ["Cr", "2d", 0, 0.5, 0.5], ["Se", "4i", 0.1275, 0, 0.4612], ["Se", "4i", 0.371, 0, 0.042]], "relaxed_in": "r²SCAN+rVV10", "starting_structure": "a calculated one from the Alexandria database"}, "ground_state": {"method": "r²SCAN+rVV10", "program": "dft", "energy_above_hull_meV_per_atom": 34, "magnetic_order": "antiferromagnetic"}, "notes_on_the_results": {"notes": ["In the calculated order, spins are parallel out to 3.66 Å, and opposed in all of the Cr–Cr pairs at 6.32 Å and in none at 6.38 Å. The real crystal's pattern can be another.", "It isn't an altermagnet, since a translation takes one spin's atoms to the other's, which makes the two spins' bands the same at every k-point. None of the orders that were searched is one."]}}